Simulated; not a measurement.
{"formula": "RbGe3TaO9", "space_group": "P-6c2", "property": "dielectric response", "method": {"name": "r²SCAN perturbation theory, at 0 K", "program": "dft", "known_error": "In our tests against measurements, in r²SCAN, electronic permittivities under 5, in transition metals' compounds, were typically 10% off (4 crystals), and static ones under 20 were 4% off (85, mostly measured at room temperature)."}, "notes": ["The indices and the reflectance, at normal incidence, hold well below the gap and above the vibrations, and the polarisability is by Clausius and Mossotti's relation. A single permittivity is a mean over directions, and the single index and the reflectance follow from the mean electronic permittivity. The principal indices are listed lowest first, and the birefringence is their spread.", "Tensors have x along a and y in the plane of a and b, and a Born tensor is that of the atom at its site's listed position, with a row for each direction of the field. An element's sites are numbered in the structure's order.", "The listed frequencies are harmonic, at Γ and transverse, with each degenerate set given once. Stability away from Γ wasn't calculated.", "The static permittivity is for a cell that keeps its shape, so it leaves out any part from a piezoelectric strain.", "The values leave out spin–orbit coupling.", "The remaining notes are on the crystal's structure and ground state.", "In a wide-gap oxide of Ti, V, Nb, Ta, Mo or W, the gap in r²SCAN is typically 0 to 15% below the measured edge of absorption, by our tests."], "values": {"static_permittivity": 9.02, "electronic_permittivity": 3.02, "ionic_permittivity": 5.99, "refractive_index": 1.74, "principal_refractive_indices": [1.714, 1.714, 1.788], "birefringence": 0.074, "reflectance_below_the_gap": 0.073, "electronic_polarisability_Å3_per_formula_unit": 21.2, "static_permittivity_tensor": [[8.0, 0, 0], [0, 8.0, 0], [0, 0, 11.1]], "electronic_permittivity_tensor": [[2.94, 0, 0], [0, 2.94, 0], [0, 0, 3.2]], "born_charges_e": [{"site": "Rb", "mean": 1.28, "tensor": [[1.39, 0, 0], [0, 1.39, 0], [0, 0, 1.05]]}, {"site": "Ge", "mean": 3.62, "tensor": [[2.85, -0.26, 0], [0.39, 4.32, 0], [0, 0, 3.7]]}, {"site": "Ta", "mean": 6.51, "tensor": [[5.82, 0, 0], [0, 5.82, 0], [0, 0, 7.9]]}, {"site": "O1", "mean": -1.81, "tensor": [[-1.47, 0.77, 0], [0.47, -2.86, 0], [0, 0, -1.1]]}, {"site": "O2", "mean": -2.21, "tensor": [[-1.83, -0.75, 0.96], [-0.72, -2.0, 0.82], [1.1, 1.11, -2.79]]}], "infrared_active_frequencies_cm-1": [51, 83, 111, 115, 153, 201, 214, 219, 268, 286, 315, 389, 413, 450, 542, 545, 733, 783, 801, 916, 918], "permittivity_that_each_adds": [0.35, 0.58, 0.01, 0.12, 0.12, 0.38, 1.67, 0.04, 0.34, 0.04, 0.89, 0.04, 0.14, 0.0, 0.01, 0.21, 0.54, 0.47, 0.03, 0.0, 0.01], "other_optical_frequencies_cm-1": [52, 67, 70, 104, 122, 123, 133, 154, 163, 179, 194, 227, 256, 258, 264, 321, 331, 386, 393, 422, 430, 431, 461, 488, 511, 511, 775, 800, 828, 829, 896, 976, 991], "highest_polar_longitudinal_frequency_cm-1": 928}, "measured": ["Measured: highest zone-centre phonon 983 cm⁻¹ (powder, Raman)."], "structure": {"cell": {"a": 7.071, "c": 10.194}, "sites": [["Rb", "2a", 0, 0, 0], ["Ge", "6k", 0.4539, 0.0441, 0.25], ["Ta", "2c", "1/3", "2/3", 0], ["O", "6k", 0.4031, 0.2641, 0.25], ["O", "12l", 0.1059, 0.4355, 0.1104]], "relaxed_in": "r²SCAN", "starting_structure": "a measured one from the Crystallography Open Database"}, "ground_state": {"method": "r²SCAN", "program": "dft", "energy_above_hull_meV_per_atom": 7, "magnetic_order": "none"}, "notes_on_the_results": {"notes": ["Of the 5.99 that the ions add to the mean permittivity, 1.67 comes from the vibration at 214 cm⁻¹ (kinetic energy 58% O and 41% Ta), 0.89 from that at 315 cm⁻¹ (78% O and 15% Ta) and 0.58 from that at 83 cm⁻¹ (86% Rb). The lowest vibration that adds 0.1 or more is at 51 cm⁻¹ (86% Rb), and adds 0.35. The polar vibrations' mean frequency, weighted by what each adds and taken over inverse squares, is 142 cm⁻¹.", "The lowest optical vibration's kinetic energy is 86% Rb, and the highest one's 90% O."]}, "run_times": {"this_property": ["r²SCAN DFPT Γ-point phonons, permittivity and Born charges with their ground state (28 atoms, 48 k-points, further k-points of its own for the field's response): 55 s on 16 vCPUs (AMD EPYC)."]}}